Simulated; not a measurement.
{"formula": "Si", "space_group": "I-43m", "property": "Raman spectrum", "method": {"name": "harmonic modes at Γ, from force constants, Born charges and Raman tensors by perturbation theory in r²SCAN, with Placzek's formula for a powder's areas at 532 nm and 300 K, off resonance", "program": "The DFT code, with our own scripts for the modes, their symmetries and their areas", "known_error": "In our tests on 40 insulators, half of 110 measured Raman lines were met within 1.4%, and nine in ten within 7%; the line of largest area was the one that is measured strongest in 8 of 10 crystals (whose spectra we took from memory), and no efficiency was set against a measured one."}, "notes": ["Strongest means of largest area. Widths aren't calculated, and a narrow line may stand taller.", "Only a few kinds of bond are examined in naming a mode's motion, so it may also stretch others.", "Polar modes are given at their transverse frequencies, with only the Raman area that is scattered within about 15 cm⁻¹ of those. Their longitudinal and oblique waves scatter at other frequencies, and are left out of the lines, the total and the shares.", "Stability away from Γ wasn't calculated.", "The remaining notes are on the crystal's structure and ground state.", "The gap in r²SCAN is typically 20 to 30% too narrow, by our tests."], "caution": "Some of these results are doubtful; see the notes after them.", "values": {"lines_allowed_by_symmetry": 18, "strongest_line_cm-1": 465, "strongest_line_percent_of_area": 21, "strongest_line_efficiency_1e-9_per_cm_per_sr": 520, "total_efficiency_1e-9_per_cm_per_sr": 2400, "lines": [{"frequency_cm-1": 152, "symmetry": "T2", "area_percent_of_strongest": 21}, {"frequency_cm-1": 174, "symmetry": "E", "area_percent_of_strongest": 16}, {"frequency_cm-1": 175, "symmetry": "T2", "area_percent_of_strongest": 21}, {"frequency_cm-1": 202, "symmetry": "T2", "area_percent_of_strongest": 58}, {"frequency_cm-1": 297, "symmetry": "T2", "area_percent_of_strongest": 6}, {"frequency_cm-1": 315, "symmetry": "E", "area_percent_of_strongest": 4}, {"frequency_cm-1": 323, "symmetry": "A1", "area_percent_of_strongest": 2}, {"frequency_cm-1": 356, "symmetry": "T2", "area_percent_of_strongest": 4}, {"frequency_cm-1": 388, "symmetry": "E", "area_percent_of_strongest": 11}, {"frequency_cm-1": 403, "symmetry": "A1", "area_percent_of_strongest": 3, "kinetic_energy_and_motion": "stretches Si–Si"}, {"frequency_cm-1": 417, "symmetry": "T2", "area_percent_of_strongest": 23, "kinetic_energy_and_motion": "stretches Si–Si"}, {"frequency_cm-1": 439, "symmetry": "T2", "area_percent_of_strongest": 46, "kinetic_energy_and_motion": "stretches Si–Si"}, {"frequency_cm-1": 449, "symmetry": "A1", "area_percent_of_strongest": 10, "kinetic_energy_and_motion": "stretches Si–Si"}, {"frequency_cm-1": 464, "symmetry": "E", "area_percent_of_strongest": 49, "kinetic_energy_and_motion": "stretches Si–Si"}, {"frequency_cm-1": 465, "symmetry": "T2", "area_percent_of_strongest": 100, "kinetic_energy_and_motion": "stretches Si–Si"}, {"frequency_cm-1": 503, "symmetry": "T2", "area_percent_of_strongest": 73, "kinetic_energy_and_motion": "stretches Si–Si"}, {"frequency_cm-1": 517, "symmetry": "T2", "area_percent_of_strongest": 4, "kinetic_energy_and_motion": "stretches Si–Si"}, {"frequency_cm-1": 529, "symmetry": "E", "area_percent_of_strongest": 14, "kinetic_energy_and_motion": "stretches Si–Si"}], "optical_modes_by_where_symmetry_allows_them": {"Raman": "3A1 + 5E", "Raman and infrared": "10T2", "neither Raman nor infrared": "2A2 + 7T1"}, "mean_electronic_permittivity": 10.86}, "measured": ["Measured on Si (Fd-3m): electronic permittivity 12.1.", "Measured on Si (Fd-3m): electronic permittivity 11.8 (square of refractive index, optical refractive index).", "Measured on Si (phase not stated): electronic permittivity 12 (below interband, above phonon frequencies)."], "structure": {"cell": {"a": 10.061}, "sites": [["Si", "2a", 0, 0, 0], ["Si", "8c", 0.1357, 0.1357, 0.1357], ["Si", "12d", 0.25, 0.5, 0], ["Si", "24g", 0.0847, 0.0847, 0.3567]], "relaxed_in": "r²SCAN", "starting_structure": "a calculated one from the Alexandria database"}, "ground_state": {"method": "r²SCAN", "program": "dft", "energy_above_hull_meV_per_atom": 108, "magnetic_order": "none"}, "notes_on_the_results": {"notes": ["The line at 503 cm⁻¹ is 73% as strong as the strongest, so the calculation's error could make them change places.", "A spectrum might not resolve the strongest and the line at 463.7 cm⁻¹. As one line, they would have an efficiency of 778 × 10⁻⁹ per cm and steradian, but only vibrations that symmetry makes equal count as one line here.", "For the three strongest lines, the sites with at least 15% of the kinetic energy are: Si4 (38%), Si3 (27%) and Si2 (22%) in the T2 line at 465 cm⁻¹; Si4 (41%), Si3 (28%) and Si2 (27%) in the T2 line at 503 cm⁻¹; Si4 (64%) and Si3 (20%) in the T2 line at 202 cm⁻¹. An element's sites are numbered in the structure's order.", "With a least direct gap of only 1.61 eV in r²SCAN, the Raman strengths are rough, and in our test a gap of 1.2 eV gave ZnO the wrong strongest line. They grow fast as a gap narrows, so any error in the gap shows in them, and a laser of 2.33 eV that is near the real gap, or above it, gives other strengths, by resonance.", "The remaining notes are on the crystal's structure and ground state.", "Another structure of this formula, a measured one (COD 4104917) in space group Fd-3m, lies 108 meV per atom below the crystal."]}, "run_times": {"this_property": ["r²SCAN DFPT Γ-point phonons, permittivity and Born charges with their ground state (23 atoms, 3×3×3 k-mesh, 4×4×4 k-mesh for the density and further k-points of its own for the field's response): 90 s on 16 vCPUs (Intel Xeon).", "r²SCAN DFPT Raman tensors and χ⁽²⁾ with their ground state (23 atoms, 3×3×3 k-mesh, 5×5×5 k-mesh for the density and further k-points of its own for the field's response): 3.3 min on 16 vCPUs (Intel Xeon).", "Together these used 77 vCPU-minutes."]}}